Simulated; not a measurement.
{"conductor": "Mo (bcc)", "boundary": "Σ11 (332)[1-10] symmetric tilt boundary", "disorientation_deg": 50.5, "guest": "B", "series": ["The resistance that guests add to the Σ11 (332)[1-10] symmetric tilt boundary of Mo (bcc)", "The resistance that B adds to conductors' grain boundaries"], "method": "Landauer transmission at zero bias between two semi-infinite perfect crystals, from plane-wave PAW DFT in our DFT code, in r²SCAN, PBEsol and LAK (the meta-GGA of Lebeda, Aschebrock and Kümmel), all on one structure. The junction's potential comes from a slab of 73 atoms, with about 15 Å or more of each crystal, k-points that span 38 Å or more, a Gaussian smearing of 0.1 eV and no search for lower electronic states. Each crystal's potential comes from a bulk run of its own. The plane waves fade out smoothly around 450 eV in r²SCAN, 300 eV in PBEsol and 570 eV in LAK. The conductance per area, G, is averaged over the electrons' energies at 300 K, with the atoms at rest, and is summed over 1,255 inequivalent k-points in r²SCAN, which the program refined. With G₁ and G₂ the perfect crystals' ballistic conductances, the specific resistance is 1/G − (1/G₁ + 1/G₂)/2, a formula that takes the arriving electrons' directions to be randomised. 1 fΩ m² is 10⁻¹⁵ Ω m². Those sizes and methods are of the cell with 4.3 guests per nm². The clean boundary has the same cutoffs, in its own repeat.", "structure_found_by": "The clean boundary is flat, ordered and at 0 K. 5,443 trials on interatomic potentials, ranked by the learned potential PET-MAD, proposed its forms. r²SCAN relaxed the best in a periodic bicrystal, whose boundaries are about 13 Å apart, and this is the lowest that ended soundly, or the simplest that ties with it. It was then set between two perfect crystals at r²SCAN's lattice, which were held at the offset of that bicrystal's grains, and r²SCAN relaxed the 19 Å between them again, in a slab with about 7 Å or more of each. At 1.07 guests per nm², a learned potential proposed the guest's sites, r²SCAN relaxed 6 of them, and the lowest sound one was taken. Each denser cell starts from that site in a smaller repeat, with no new search, so it needn't be the lowest form at its coverage, and whether it would form wasn't calculated. Every cell was relaxed as a bicrystal with guests at one of its two boundaries, whose grains could part and slide, and then between perfect crystals as the clean one was. The guests are an ordered array, and not a random one. The dilute guest had no moment over 0.1 μB, so no cell has spin.", "tests": "On 15 ordered grain boundaries in 11 conductors, 25 Å of each crystal in the slab changed the resistance by at most 0.5%. Relaxing a region about 10 Å thicker around each of those boundaries changed its resistance by at most 2%. As a second code, SIESTA with TBtrans repeated 200 of our smaller ordered boundaries in PBEsol, on the same structures and by the same formula. Of those, 95 had a guest, and 183 were drawn at random. It gave no result on 2 more. Our DFT code's whole resistance differed from SIESTA's by a median 1.3%, and by at most 20%. In seven null tests, in which the guest was the host's own atom in a shaken supercell, the resistance came within 1.5% of the clean boundary's, and our margin for a real change is twice that. Without the refined run, what the guests add in the main method moved by a median 0.2% of the clean boundary's resistance, and by at most 3%, in 51 cells of 19 cases. A null test at copper's coherent twin was then 3.6% off, so without that run the margin is 7% at a boundary that reflects under a tenth.", "lab_check": "We found no usable measurement of what a known amount of an impurity adds to a boundary's resistance. On elemental metals' clean boundaries this method missed its lab check, as in earlier studies, since real polycrystals resisted up to several times as much.", "the_dilute_site": {"about": "In r²SCAN, PBEsol and RPBE, on r²SCAN's structures, scaled to each method's lattice, at a fixed length and at 0 K. A negative energy favours the boundary over the guest's lowest site in the bulk. In 20 tests, twice the area moved such an energy by about 0.04 eV on average (3 to 6% of the mean size), and by 0.2 eV at most. The lab check above isn't of these energies.", "sort": "an added atom", "distance_from_the_boundary's_plane_A": 0.71, "segregation_energy_eV": {"r²SCAN": -2.35, "PBEsol": -2.3, "RPBE": -2.07}}, "by_coverage": [{"guests_per_nm2": 1.07, "guests'_spacing_along_their_rows_and_between_those_A": [10.3, 9.0], "doubts": ["Some of these results are doubtful; see the notes after them."], "results": {"r²SCAN": {"specific_resistance_fOhm_m2": 0.893, "conductance_per_fOhm_m2": 0.5801, "perfect_crystal's_ballistic_conductance_per_fOhm_m2": 1.2, "percent_of_channels_reflected": 51.8, "program's_estimate_of_the_k_sum's_error_in_the_conductance_percent": 0.9}, "PBEsol": {"specific_resistance_fOhm_m2": 0.853, "conductance_per_fOhm_m2": 0.6042, "perfect_crystal's_ballistic_conductance_per_fOhm_m2": 1.25, "percent_of_channels_reflected": 51.6, "program's_estimate_of_the_k_sum's_error_in_the_conductance_percent": 0.9}, "LAK": {"specific_resistance_fOhm_m2": 0.947, "conductance_per_fOhm_m2": 0.5523, "perfect_crystal's_ballistic_conductance_per_fOhm_m2": 1.16, "percent_of_channels_reflected": 52.3, "program's_estimate_of_the_k_sum's_error_in_the_conductance_percent": 0.8}}, "clean_boundary's_specific_resistance_fOhm_m2": {"r²SCAN": 0.914, "PBEsol": 0.885, "LAK": 0.957}, "added_resistance_fOhm_m2": {"r²SCAN": -0.021, "PBEsol": -0.032, "LAK": -0.01}, "added_as_percent_of_the_clean": {"r²SCAN": -2, "PBEsol": -4, "LAK": -1}, "agreement": "The change is within our margin of 3% in some of the methods.", "in_r²SCAN": {"guest's_neighbours_within_1.25_times_its_shortest_bonds_A": {"Mo": [2.14, 2.16, 2.3, 2.63, 2.63, 2.63, 2.63, 2.67, 2.67]}, "widening_over_the_clean_boundary_A": 0.08, "grains'_slide_from_the_start_A": 0.13, "largest_change_in_a_distance_under_3.5_A_from_the_start_A": 0.08, "guest's_Bader_charge_e": -0.91}, "notes_on_the_results": {"doubts": ["In r²SCAN and PBEsol and LAK this cell or the clean one lacks the second, refined self-consistent run, so their difference is less sure.", "In the transmission's longer slab r²SCAN leaves a force of 0.13 eV/Å on a relaxed atom."]}}, {"guests_per_nm2": 4.3, "guests'_spacing_along_their_rows_and_between_those_A": [4.5, 5.2], "doubts": ["Some of these results are doubtful; see the notes after them."], "results": {"r²SCAN": {"specific_resistance_fOhm_m2": 1.07, "conductance_per_fOhm_m2": 0.5262, "perfect_crystal's_ballistic_conductance_per_fOhm_m2": 1.2, "percent_of_channels_reflected": 56.3, "program's_estimate_of_the_k_sum's_error_in_the_conductance_percent": 0.8}, "PBEsol": {"specific_resistance_fOhm_m2": 1.02, "conductance_per_fOhm_m2": 0.5487, "perfect_crystal's_ballistic_conductance_per_fOhm_m2": 1.25, "percent_of_channels_reflected": 56.0, "program's_estimate_of_the_k_sum's_error_in_the_conductance_percent": 0.8}, "LAK": {"specific_resistance_fOhm_m2": 1.14, "conductance_per_fOhm_m2": 0.4999, "perfect_crystal's_ballistic_conductance_per_fOhm_m2": 1.16, "percent_of_channels_reflected": 56.8, "program's_estimate_of_the_k_sum's_error_in_the_conductance_percent": 0.8}}, "clean_boundary's_specific_resistance_fOhm_m2": {"r²SCAN": 0.914, "PBEsol": 0.885, "LAK": 0.957}, "added_resistance_fOhm_m2": {"r²SCAN": 0.155, "PBEsol": 0.135, "LAK": 0.179}, "added_as_percent_of_the_clean": {"r²SCAN": 17, "PBEsol": 15, "LAK": 19}, "agreement": "All 3 methods with a value have it raise the resistance, by 15% to 19%.", "in_r²SCAN": {"guest's_neighbours_within_1.25_times_its_shortest_bonds_A": {"Mo": [2.14, 2.19, 2.33, 2.51, 2.54, 2.55]}, "widening_over_the_clean_boundary_A": 0.32, "grains'_slide_from_the_start_A": 0.12, "largest_change_in_a_distance_under_3.5_A_from_the_start_A": 0.25, "guest's_Bader_charge_e": -0.91}, "notes_on_the_results": {"doubts": ["In r²SCAN and PBEsol and LAK this cell or the clean one lacks the second, refined self-consistent run, so their difference is less sure.", "In the transmission's longer slab r²SCAN leaves a force of 0.14 eV/Å on a relaxed atom."]}}], "the_boundary": {"about": "In r²SCAN, for the clean boundary in the periodic bicrystal. A bond joins atoms within 3.8 Å. An atom is disturbed if its neighbours lie, as a root mean square, over a tenth of the shortest bond from their places in either grain.", "lattice_constants_A": [3.151, 3.151, 3.151], "energy_J_m2": 1.934, "excess_volume_A3_per_A2": 0.22, "repeat's_area_A2": 23.3, "the_boundary's_plane_is": "a glide plane", "disturbed_atoms_per_nm2": 25.8, "net_bonds_missing_per_nm2": 0.0, "shortest_distances_A": {"bicrystal": {"Mo–Mo": 2.53}, "bulk": {"Mo–Mo": 2.73}}}, "structure_at_4.3_guests_per_nm2": {"guest's_place_among_the_atoms_between_counted_from_0": 12, "repeat_in_the_plane_A": [[4.4559, 0.0, 0.0], [0.0, 5.225, 0.0]], "lower_crystal": {"fills_the_heights_below_A": 3.458, "vectors_A": [[-4.4559, 0.0, 0.0], [0.0, -5.225, 0.0], [2.2279, -1.425, 0.6717]], "atoms_A": [["Mo", 2.233, 3.904, 6.481]]}, "atoms_between_A": [["Mo", 2.233, 4.37, 3.794], ["Mo", 0.005, 2.958, 4.48], ["Mo", 2.232, 1.524, 5.142], ["Mo", 0.005, 0.1, 5.812], ["Mo", 2.233, 3.909, 6.488], ["Mo", 0.003, 2.479, 7.145], ["Mo", 2.235, 1.061, 7.814], ["Mo", 0.005, 4.852, 8.481], ["Mo", 2.23, 3.415, 9.17], ["Mo", 0.001, 2.019, 9.847], ["Mo", 2.232, 0.568, 10.412], ["Mo", 0.001, 4.284, 11.13], ["B", 2.015, 5.05, 12.412], ["Mo", 0.023, 1.417, 12.481], ["Mo", 2.229, 2.782, 12.89], ["Mo", 0.009, 4.262, 13.759], ["Mo", 2.236, 0.472, 14.489], ["Mo", 0.004, 1.911, 15.083], ["Mo", 2.233, 3.302, 15.745], ["Mo", 0.007, 4.748, 16.445], ["Mo", 2.237, 0.942, 17.115], ["Mo", 0.007, 2.372, 17.778], ["Mo", 2.235, 3.792, 18.449], ["Mo", 0.008, 5.22, 19.12], ["Mo", 2.235, 1.419, 19.795], ["Mo", 0.008, 2.841, 20.465], ["Mo", 2.236, 4.267, 21.141], ["Mo", 0.008, 0.464, 21.803], ["Mo", 2.236, 1.882, 22.476]], "upper_crystal": {"fills_the_heights_above_A": 22.817, "vectors_A": [[4.4559, 0.0, 0.0], [0.0, 5.225, 0.0], [-2.2279, 1.425, 0.6717]], "atoms_A": [["Mo", 2.236, 1.411, 19.794]]}}, "run_times": ["r²SCAN relaxation between two leads, in our DFT code, 2 runs (48 to 49 atoms): 47 to 116 s each on 16 vCPUs (AMD EPYC).", "r²SCAN relaxation of a bicrystal and its third vector, in our DFT code, 2 runs (152 to 153 atoms): 144 to 436 s each on 32 vCPUs (AMD EPYC 9755, Intel Xeon).", "r²SCAN relaxation between two leads, in our DFT code (193 atoms): 22 s on one H100.", "r²SCAN transmission in our DFT code (289 atoms): 594 s on one H100.", "PBEsol transmission in our DFT code (289 atoms): 517 s on one H100.", "LAK transmission in our DFT code (289 atoms): 677 s on one H100.", "r²SCAN transmission in our DFT code, 2 runs (72 to 73 atoms): 1,141 to 1,450 s each on 16 vCPUs (AMD EPYC, Intel Xeon 6975P-C).", "PBEsol transmission in our DFT code, 2 runs (72 to 73 atoms): 1,554 to 2,258 s each on 16 vCPUs (Intel Xeon).", "LAK transmission in our DFT code, 2 runs (72 to 73 atoms): 717 to 1,943 s each on 16 vCPUs (AMD EPYC).", "r²SCAN relaxation of a bicrystal and its third vector, in our DFT code, 2 runs (38 to 39 atoms): 36 to 148 s each on 16 vCPUs (AMD EPYC, Intel Xeon)."]}